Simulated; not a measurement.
{"formula": "PtP4F12", "space_group": "I-43m", "property": "orbital make-up of the electronic states", "method": {"name": "r²SCAN+rVV10, with Löwdin's projections of the states", "program": "our DFT code", "known_error": "In our tests on 61 crystals, our DFT code and VASP agreed within 0.05 eV on a centre and 1 point on a share nine times in ten, but another choice of orbitals often changes a share by 10 to 60% of itself, and typically moves a centre by 0.1 eV, or by 0.3 for an early metal's d and 0.7 for a metal's p."}, "notes": ["Our DFT code projects the states on free atoms' orbitals, made orthogonal by Löwdin's method, and our own script averages over energy, so counts and shares are approximate.", "A shell's centre is the mean energy of the middle 80% of its filled states, over all its element's atoms, and its marks are the means around their 10% and 90% points. Its count includes its share of the bonds, so a formally empty shell has one too.", "What a shell has below the lowest energy that is counted, as in the 2s bands of N, O and F, is left out, so its count can be short.", "Energies are from the valence-band top, and states are counted down to −12 eV. A shell may have gaps between its marks, so its centre is a mean and needn't be a level. Weight in a distant band can pull a mark far out, and the centre too.", "The shares of the highest filled and the lowest empty state are means over any states that are degenerate with them. Those within 0.3 eV can differ, since a flatter band nearby can outweigh that state.", "The rest of the states lies in shells that aren't named, such as most elements' outer s, or in no orbital, as between the atoms. Most metals' empty p shells aren't projected on, so their neighbours' counts and shares take in part of that weight.", "These states are calculated without spin–orbit coupling, which would split Pt 5d.", "The remaining notes are on the crystal's structure and ground state.", "In a crystal of molecules, the gap in r²SCAN+rVV10 was typically 35 to 45% narrower than by G₀W₀ in our tests."], "structure": {"cell": {"a": 8.026}, "sites": [["Pt", "2a", 0, 0, 0], ["P", "8c", 0.1598, 0.1598, 0.1598], ["F", "24g", 0.1457, 0.1457, 0.353]], "relaxed_in": "r²SCAN+rVV10", "starting_structure": "a calculated one from the Materials Project"}, "values": {"filled_shells": {"Pt 5d": {"electrons_per_atom": 9.0, "centre_eV": -3.03, "lower_mark_eV": -5.7, "upper_mark_eV": -0.2}, "P 3p": {"electrons_per_atom": 1.6, "centre_eV": -5.85, "lower_mark_eV": -8.1, "upper_mark_eV": -0.2}, "F 2p": {"electrons_per_atom": 5.5, "centre_eV": -5.97, "lower_mark_eV": -8.8, "upper_mark_eV": -4.4}}, "shares_within_0.3_eV_of_the_valence_band_top_percent": {"Pt 5d": 31, "P 3p": 25, "F 2p": 17, "the rest": 27}, "shares_within_0.3_eV_of_the_conduction_band_bottom_percent": {"P 3p": 48, "F 2p": 13, "Pt 5d": 8, "the rest": 30}, "shares_of_the_highest_filled_state_percent": {"Pt 5d": 30, "P 3p": 25, "F 2p": 18, "the rest": 27}, "shares_of_the_lowest_empty_state_percent": {"P 3p": 48, "F 2p": 13, "Pt 5d": 9, "the rest": 30}}, "ground_state": {"method": "r²SCAN+rVV10", "program": "our DFT code", "energy_above_hull_meV_per_atom": 18, "magnetic_order": "none"}, "run_times": {"this_property": ["Our DFT code, r²SCAN+rVV10 single point with density of states (17 atoms, 5×5×5 k-mesh, 10×10×10 k-mesh for the density of states): 17 s on 16 vCPUs (AMD EPYC)."]}}